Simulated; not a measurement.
{"formula": "LiPdIrF6", "space_group": "P-31c", "property": "orbital make-up of the electronic states", "method": {"name": "r²SCAN, with Löwdin's projections of the states", "program": "our DFT code", "known_error": "In our tests on 61 crystals, our DFT code and VASP agreed within 0.05 eV on a centre and 1 point on a share nine times in ten, but another choice of orbitals often changes a share by 10 to 60% of itself, and typically moves a centre by 0.1 eV, or by 0.3 for an early metal's d and 0.7 for a metal's p."}, "notes": ["Our DFT code projects the states on free atoms' orbitals, made orthogonal by Löwdin's method, and our own script averages over energy, so counts and shares are approximate.", "A shell's centre is the mean energy of the middle 80% of its filled states, over all its element's atoms, and its marks are the means around their 10% and 90% points. Its count includes its share of the bonds, so a formally empty shell has one too.", "What a shell has below the lowest energy that is counted, as in the 2s bands of N, O and F, is left out, so its count can be short.", "Energies are from the valence-band top, and states are counted down to −12 eV. A shell may have gaps between its marks, so its centre is a mean and needn't be a level. Weight in a distant band can pull a mark far out, and the centre too.", "The shares of the highest filled and the lowest empty state are means over any states that are degenerate with them. Those within 0.3 eV can differ, since a flatter band nearby can outweigh that state.", "The rest of the states lies in shells that aren't named, such as most elements' outer s, or in no orbital, as between the atoms. Most metals' empty p shells aren't projected on, so their neighbours' counts and shares take in part of that weight.", "These states are calculated without spin–orbit coupling, which would split Ir 5d.", "The remaining notes are on the crystal's structure and ground state.", "With spin–orbit coupling a gap in r²SCAN is usually too narrow, so it needn't be nearer the real one than the gap without.", "r²SCAN can choose the wrong magnetic order, or give one to a crystal that really has none."], "caution": "The crystal's structure or ground state is in some doubt; see the notes after the results.", "structure": {"cell": {"a": 5.178, "c": 9.323}, "sites": [["Li", "2c", "1/3", "2/3", 0.25], ["Pd", "2b", 0, 0, 0], ["Ir", "2d", "2/3", "1/3", 0.25], ["F", "12i", -0.0002, 0.3491, 0.6346]], "relaxed_in": "r²SCAN", "starting_structure": "a calculated one from the Alexandria database"}, "values": {"filled_shells": {"Pd 4d": {"electrons_per_atom": 8.4, "centre_eV": -2.28, "lower_mark_eV": -5.9, "upper_mark_eV": -1.4}, "Ir 5d": {"electrons_per_atom": 6.9, "centre_eV": -1.98, "lower_mark_eV": -7.0, "upper_mark_eV": -0.1}, "F 2p": {"electrons_per_atom": 5.6, "centre_eV": -5.27, "lower_mark_eV": -7.1, "upper_mark_eV": -3.2}}, "shares_within_0.3_eV_of_the_valence_band_top_percent": {"Ir 5d": 72, "F 2p": 22, "Pd 4d": 5, "the rest": 1}, "shares_within_0.3_eV_of_the_conduction_band_bottom_percent": {"Pd 4d": 70, "F 2p": 17, "Ir 5d": 9, "the rest": 4}, "shares_of_the_highest_filled_state_percent": {"Ir 5d": 67, "F 2p": 26, "Pd 4d": 6, "the rest": 1}, "shares_of_the_lowest_empty_state_percent": {"Pd 4d": 72, "F 2p": 15, "Ir 5d": 8, "the rest": 5}}, "ground_state": {"method": "r²SCAN", "program": "our DFT code", "energy_above_hull_meV_per_atom": 16, "magnetic_order": "antiferromagnetic"}, "notes_on_the_results": {"notes": ["The remaining notes are on the crystal's structure and ground state.", "Without a U, the gap in r²SCAN of a compound with moments on an open d shell can be several times too narrow."]}, "run_times": {"this_property": ["Our DFT code, r²SCAN single point with density of states (18 atoms, 108 k-points, 1,014-point k-mesh for the density of states, spin-polarised): 23 s on 16 vCPUs (AMD EPYC)."]}}